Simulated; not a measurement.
{"formula": "SrMgPd4Sb2", "space_group": "R-3m", "property": "Bader charges", "method": {"name": "r²SCAN, with Bader's analysis of the density", "program": "our DFT code", "known_error": "In our tests on over 100 crystals, our DFT code's and VASP's mean charges of an element differed by 0.01 e in the median, and by about 0.3 e at most, in perchlorates, where our DFT code's match a calculation with all the electrons."}, "notes": ["Sites are numbered by element in the order of the structure's list, and are given only where an element's atoms differ by 0.05 e or more.", "A Bader charge is not an oxidation state: in a salt it's usually smaller, and in an alloy it also counts how the atoms share the space.", "Our own script averages the atoms' charges, and gives any maximum of the density on a bond between two like atoms of a non-metal or metalloid to those atoms.", "Electrons between the atoms, as in an electride, count as an atom's unless the density has a maximum there.", "The values leave out spin–orbit coupling."], "values": {"mean_charges_e": {"Sr": 1.43, "Mg": 1.61, "Pd": -0.76, "Sb": -0.01}, "charges_of_unlike_sites_e": {"Pd1": -0.64, "Pd2": -0.87}, "mean_basin_volumes_Å3": {"Sr": 19.7, "Mg": 5.2, "Pd": 22.0, "Sb": 24.7}}, "structure": {"cell": {"a": 4.531, "c": 27.408}, "sites": [["Sr", "3a", 0, 0, 0], ["Mg", "3b", 0, 0, 0.5], ["Pd", "6c", 0, 0, 0.1398], ["Pd", "6c", 0, 0, 0.4075], ["Sb", "6c", 0, 0, 0.243]], "relaxed_in": "r²SCAN", "starting_structure": "a calculated one from the Alexandria database"}, "ground_state": {"method": "r²SCAN", "program": "our DFT code", "energy_above_hull_meV_per_atom": 75, "magnetic_order": "none"}, "run_times": {"this_property": ["Our DFT code, r²SCAN single point with Bader charges (8 atoms, 578 k-points): 17 s on 4 vCPUs (AMD EPYC)."]}}